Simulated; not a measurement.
{"material": "Hf0.5Zr0.5O2 with Ba on 3.12% of the cation sites and compensating vacancies on 1.56% of the O sites, as a (001) film at -3% biaxial strain", "series": ["Hf0.5Zr0.5O2 with 1 X on cation sites and 1 anion vacancy, in a cell of 32 formula units, as a (001) film at -3% strain: the element X changes", "Hf0.5Zr0.5O2 with 1 Ba on cation sites and 1 anion vacancy, in a cell of 32 formula units, as a (001) film: the strain changes", "Fluorite oxides with 1 Ba on cation sites and 1 anion vacancy, in a cell of 32 formula units, as a (001) film at -3% strain: the host changes"], "method": "Plane-wave PAW DFT in our DFT code, with static nuclei, in a neutral periodic cell of 32 formula units, Zr16Hf15BaO63. Structures were searched with the learned potential PET-MAD, which also proposed the steps, and relaxed on r²SCAN+rVV10's forces at the k-point (¼, ¼, ¼). Values in r²SCAN, PBEsol and LDA are each relaxed again in that functional, on its own lattice, and HSE06's are single points on the r²SCAN+rVV10 structures. Energies, gaps and charges are taken on four k-points that include Γ, after a search for lower electronic states, which also tries spin in the main method, and in the others if the gap is narrow. A gap is between the last filled and the first empty level there, a defect's included. The smooth cutoff is centred at 570 eV, or 510 eV in HSE06. The film is a bulk cell with no surfaces, whose plane is held at this strain from the same composition's stress-free polar phase (positive is tensile). It can stretch and shear out of that plane. The polar phase's long axis is a, its polar and spacer layers alternate along b, and its polar axis is c. Space groups are those of the pure oxides. Each phase was tested for a plateau by relaxing its atoms further, towards 0.001 eV/Å, and then its cell if they moved, and any fall of over 0.5 meV per formula unit was kept. The cations are in one fixed quasi-random arrangement. Coordinations are Hoppe's effective ones, with their weighted bond lengths. PET-MAD tried each compensating vacancy or guest anion on each site in turn, separately in each stress-free phase. The search for the tetragonal phase leans against forms in which Hf and Zr lose their eighth bond, and of two searches for a sevenfold phase, one that keeps it whole is preferred to one that half collapses. Each rival phase is clamped to the same plane, in the lowest of the orientations that fit it best. The polar phase has the film's named orientation, and is listed again in its own lowest one, which is the fair match for its rivals. Lattices are in the first one's axes. The orientations that are tried follow the pure phase's shape and symmetry, so with dopants or vacancies an untried one can lie lower. The other methods keep the main one's orientations, which needn't be their lowest, as the functionals differ in how far they favour a denser one. A phase that wasn't found may last in an orientation that fits less well. Two cells' levels are lined up by the mean electrostatic potential at their O atoms. There is no vibrational, surface or interface energy.", "known_errors": ["The checks against measurements give mean differences, for r²SCAN+rVV10 unless another method is named. Our marks were set beforehand. A value's is in brackets, and changes between compositions or stresses have to be within 50% of their size, with 80% going the right way.", "The polar phase's lattice constants, against measured ones of HfO2 with Ce, Y or Zr and of ZrO2: 0.6% off on 16 values (mark 1%). This met our marks.", "The HSE06 gap, against a film of Hf0.5Zr0.5O2: 6% too high on 1 value (mark 10%). This met our marks.", "The tetragonal phase's energy over the monoclinic's at 0 K, against the heats of that change in hot HfO2 and ZrO2: 28% too high on 2 values (mark 30%); the change is 98% off. This missed our marks.", "Whether the dopants with which one lab found a high remanent polarisation (Y, La, Sr, Ba, Nd, Sm and Er) favour polar over monoclinic HfO2, at 6.25%, more than those with a low one (Al, Ga, In, Mg, Co and Ni): 42 of 42 pairs go the right way. This met our marks. The order within either group wasn't tested.", "Which way HfO2's phases move with more Y, Sr, Ba, Mg or Ce, against experiment: 5 of 6 go the right way. This met our marks. The wrong one is Mg's.", "Other dopants weren't checked, nor the effects of vacancies or strain.", "VASP's r²SCAN+rVV10 differs by 6% on 23 energies (of 36 meV per formula unit on average).", "In undoped crystals, on 33 energies (of 47 meV per formula unit on average), the differences from the RPA are 6% for r²SCAN+rVV10, 33% for r²SCAN, 13% for PBEsol, 35% for LDA and 50% for HSE06.", "A doped cell's stress-free phases are searched twice, the second time harder. So a lower form may remain.", "Another quasi-random arrangement of the dopants changed 84 energies between phases by 24% on average, and 28 meV per formula unit at most."], "doubts": ["Some of these results are doubtful; see the notes after them."], "energy_over_the_polar_phase_meV_per_formula_unit": {"monoclinic (P2₁/c)": {"r²SCAN+rVV10": -16.2, "r²SCAN": -30.8, "PBEsol": -29.7, "LDA": -17.0, "HSE06": -36.7, "methods_agree_on_the_sign": "yes"}, "antipolar orthorhombic (Pbca)": {"r²SCAN+rVV10": -88.4, "r²SCAN": -83.1, "PBEsol": -82.5, "LDA": -87.3, "HSE06": -85.9, "methods_agree_on_the_sign": "yes"}, "tetragonal (P4₂/nmc)": {"r²SCAN+rVV10": 20.5, "r²SCAN": 18.5, "PBEsol": 13.4, "LDA": 9.1, "HSE06": 9.4, "methods_agree_on_the_sign": "yes"}, "best-oriented polar": {"r²SCAN+rVV10": -61.2, "r²SCAN": -58.9, "PBEsol": -58.4, "LDA": -61.5, "HSE06": -63.2, "methods_agree_on_the_sign": "yes"}}, "lowest_of_these": {"r²SCAN+rVV10": "antipolar", "r²SCAN": "antipolar", "PBEsol": "antipolar", "LDA": "antipolar", "HSE06": "antipolar"}, "changes": {"from": "Hf0.5Zr0.5O2 with Ba on 3.12% of the cation sites and compensating vacancies on 1.56% of the O sites, as a (001) film at 0% biaxial strain", "the monoclinic (P2₁/c) phase's energy over that of the polar phase in the film's named orientation, in meV per formula unit": {"r²SCAN+rVV10": 3.2, "r²SCAN": 1.4, "PBEsol": 4.6, "LDA": 6.5, "HSE06": 2.7, "methods_agree_on_the_sign": "too close to tell"}, "the antipolar orthorhombic (Pbca) phase's energy over that of the polar phase in the film's named orientation, in meV per formula unit": {"r²SCAN+rVV10": -72.3, "r²SCAN": -69.7, "PBEsol": -69.1, "LDA": -72.8, "HSE06": -73.6, "methods_agree_on_the_sign": "yes"}, "the tetragonal (P4₂/nmc) phase's energy over that of the polar phase in the film's named orientation, in meV per formula unit": {"methods_agree_on_the_sign": "yes", "note": "In the other case the tetragonal cell has lost many of its eighth bonds."}, "the best-oriented polar phase's energy over that of the polar phase in the film's named orientation, in meV per formula unit": {"r²SCAN+rVV10": -61.2, "r²SCAN": -58.9, "PBEsol": -58.4, "LDA": -61.5, "HSE06": -63.2, "methods_agree_on_the_sign": "yes"}, "the polar phase's gap, in eV": {"r²SCAN+rVV10": 0.04, "r²SCAN": 0.05, "PBEsol": 0.04, "LDA": 0.01, "HSE06": 0.06, "methods_agree_on_the_sign": "too close to tell"}, "the polar phase's last filled and first empty levels, in eV": {"HSE06": [0.13, 0.19]}}, "phases": {"polar orthorhombic (Pca2₁)": {"search": "PET-MAD relaxed 17 starts, of which 17 kept this phase, and r²SCAN+rVV10 refined 1.", "r²SCAN+rVV10": {"a_b_c_A": [5.114, 4.891, 5.196], "angles_deg": [90.0, 90.3, 90.0], "volume_per_cation_site_A3": 32.49, "by_element": {"Ba": {"coordination": 6.9, "bond_A": 2.575, "bader_charge_e": 1.52}, "Hf": {"coordination": 6.7, "bond_A": 2.106, "bader_charge_e": 2.71}, "Zr": {"coordination": 6.6, "bond_A": 2.121, "bader_charge_e": 2.68}, "O": {"coordination": 3.3, "bond_A": 2.112, "bader_charge_e": -1.35}}, "mean_anion_shifts_from_fluorite_A": {"tetragonal_along_a": 0.339, "polar_along_c": 0.315, "antipolar_along_c": 0.318}, "mean_stress_in_the_plane_GPa": -14.4, "rms_shift_from_the_pure_phase_A": 0.16}, "r²SCAN": {"a_b_c_A": [5.13, 4.903, 5.21], "angles_deg": [90.0, 90.3, 90.0]}, "PBEsol": {"a_b_c_A": [5.104, 4.886, 5.192], "angles_deg": [90.0, 90.3, 90.0]}, "LDA": {"a_b_c_A": [5.061, 4.849, 5.152], "angles_deg": [90.0, 90.3, 90.0]}, "gap_eV": {"r²SCAN+rVV10": 4.36, "r²SCAN": 4.38, "PBEsol": 3.83, "LDA": 3.81, "HSE06": 5.47}, "lowest_sites_found": [{"what": "anion vacancy", "bonded_sites": ["Ba", "Hf", "Zr"], "nearest_dopant_A": 2.0}]}, "monoclinic (P2₁/c)": {"search": "PET-MAD relaxed 18 starts, of which 18 kept this phase, and r²SCAN+rVV10 refined 2.", "r²SCAN+rVV10": {"a_b_c_A": [5.114, 4.891, 5.398], "angles_deg": [97.3, 90.1, 90.0], "volume_per_cation_site_A3": 33.48, "by_element": {"Ba": {"coordination": 5.9, "bond_A": 2.539, "bader_charge_e": 1.52}, "Hf": {"coordination": 6.5, "bond_A": 2.1, "bader_charge_e": 2.71}, "Zr": {"coordination": 6.5, "bond_A": 2.112, "bader_charge_e": 2.67}, "O": {"coordination": 3.3, "bond_A": 2.106, "bader_charge_e": -1.35}}, "mean_stress_in_the_plane_GPa": -13.6}, "r²SCAN": {"a_b_c_A": [5.13, 4.903, 5.431], "angles_deg": [97.4, 90.1, 90.0]}, "PBEsol": {"a_b_c_A": [5.104, 4.886, 5.409], "angles_deg": [97.6, 90.1, 90.0]}, "LDA": {"a_b_c_A": [5.061, 4.849, 5.356], "angles_deg": [97.6, 90.1, 90.0]}, "gap_eV": {"r²SCAN+rVV10": 4.22, "r²SCAN": 4.26, "PBEsol": 3.7, "LDA": 3.67, "HSE06": 5.3}, "last_filled_and_first_empty_levels'_shifts_from_the_polar_phase_eV": {"HSE06": [-0.04, -0.21]}, "lowest_sites_found": [{"what": "anion vacancy", "bonded_sites": ["Ba", "Hf", "Zr"], "nearest_dopant_A": 2.0}]}, "antipolar orthorhombic (Pbca)": {"search": "PET-MAD relaxed 17 starts, of which 17 kept this phase, and r²SCAN+rVV10 refined 1.", "r²SCAN+rVV10": {"a_b_c_A": [5.114, 4.891, 5.309], "angles_deg": [89.8, 89.8, 90.0], "volume_per_cation_site_A3": 33.2, "by_element": {"Ba": {"coordination": 7.1, "bond_A": 2.614, "bader_charge_e": 1.53}, "Hf": {"coordination": 6.7, "bond_A": 2.122, "bader_charge_e": 2.72}, "Zr": {"coordination": 6.7, "bond_A": 2.14, "bader_charge_e": 2.68}, "O": {"coordination": 3.3, "bond_A": 2.13, "bader_charge_e": -1.35}}, "mean_stress_in_the_plane_GPa": -3.7}, "r²SCAN": {"a_b_c_A": [5.13, 4.903, 5.321], "angles_deg": [89.8, 89.9, 90.0]}, "PBEsol": {"a_b_c_A": [5.104, 4.886, 5.302], "angles_deg": [89.8, 89.8, 90.0]}, "LDA": {"a_b_c_A": [5.061, 4.849, 5.261], "angles_deg": [89.8, 89.8, 90.0]}, "gap_eV": {"r²SCAN+rVV10": 4.43, "r²SCAN": 4.44, "PBEsol": 3.89, "LDA": 3.87, "HSE06": 5.54}, "last_filled_and_first_empty_levels'_shifts_from_the_polar_phase_eV": {"HSE06": [-0.23, -0.16]}, "lowest_sites_found": [{"what": "anion vacancy", "bonded_sites": ["Ba", "Hf", "Hf"], "nearest_dopant_A": 2.0}]}, "tetragonal (P4₂/nmc)": {"search": "PET-MAD relaxed 19 starts, of which 18 kept this phase, and r²SCAN+rVV10 refined 2.", "r²SCAN+rVV10": {"a_b_c_A": [5.114, 4.891, 5.284], "angles_deg": [89.6, 90.5, 90.0], "volume_per_cation_site_A3": 33.04, "by_element": {"Ba": {"coordination": 8.2, "bond_A": 2.614, "bader_charge_e": 1.53}, "Hf": {"coordination": 6.5, "bond_A": 2.112, "bader_charge_e": 2.72}, "Zr": {"coordination": 6.5, "bond_A": 2.126, "bader_charge_e": 2.69}, "O": {"coordination": 3.3, "bond_A": 2.122, "bader_charge_e": -1.35}}, "mean_stress_in_the_plane_GPa": -10.2, "rms_shift_from_the_pure_phase_A": 0.34, "share_of_Hf_and_Zr_with_eight_bonds_of_those_that_vacancies_allow": 0.44}, "r²SCAN": {"a_b_c_A": [5.13, 4.903, 5.305], "angles_deg": [89.5, 90.5, 90.0]}, "PBEsol": {"a_b_c_A": [5.104, 4.886, 5.272], "angles_deg": [89.5, 90.5, 90.0]}, "LDA": {"a_b_c_A": [5.061, 4.849, 5.217], "angles_deg": [89.5, 90.5, 90.0]}, "gap_eV": {"r²SCAN+rVV10": 4.47, "r²SCAN": 4.5, "PBEsol": 3.93, "LDA": 3.9, "HSE06": 5.61}, "last_filled_and_first_empty_levels'_shifts_from_the_polar_phase_eV": {"HSE06": [-0.06, 0.08]}, "lowest_sites_found": [{"what": "anion vacancy", "bonded_sites": ["Ba", "Hf", "Hf", "Hf"], "nearest_dopant_A": 2.1}]}, "best-oriented polar": {"search": "PET-MAD relaxed 18 starts, of which 18 kept this phase, and r²SCAN+rVV10 refined 1.", "r²SCAN+rVV10": {"a_b_c_A": [5.114, 4.891, 5.326], "angles_deg": [89.9, 90.3, 90.0], "volume_per_cation_site_A3": 33.3, "by_element": {"Ba": {"coordination": 6.9, "bond_A": 2.597, "bader_charge_e": 1.53}, "Hf": {"coordination": 6.7, "bond_A": 2.121, "bader_charge_e": 2.72}, "Zr": {"coordination": 6.6, "bond_A": 2.136, "bader_charge_e": 2.68}, "O": {"coordination": 3.3, "bond_A": 2.128, "bader_charge_e": -1.35}}, "mean_stress_in_the_plane_GPa": -4.6}, "r²SCAN": {"a_b_c_A": [5.13, 4.903, 5.342], "angles_deg": [89.9, 90.3, 90.0]}, "PBEsol": {"a_b_c_A": [5.104, 4.886, 5.318], "angles_deg": [89.9, 90.3, 90.0]}, "LDA": {"a_b_c_A": [5.061, 4.849, 5.274], "angles_deg": [89.9, 90.3, 90.0]}, "gap_eV": {"r²SCAN+rVV10": 4.38, "r²SCAN": 4.39, "PBEsol": 3.84, "LDA": 3.83, "HSE06": 5.47}, "last_filled_and_first_empty_levels'_shifts_from_the_polar_phase_eV": {"HSE06": [-0.12, -0.12]}}, "non-polar orthorhombic (Pbcn)": {"not_found": "It wasn't found without stress, so it wasn't tried as a film."}}, "r²SCAN+rVV10_structure_of_the_polar_phase": {"cell_A": [[10.228, 0.0, 0.0], [0.0, 9.783, 0.0], [-0.054, -0.003, 10.392]], "fractional_positions": {"Ba": "0.9931 0.9583 0.9934", "Hf": "0.0207 0.0127 0.4954; 0.9857 0.2409 0.7467; 0.0191 0.5085 0.4987; 0.9826 0.7396 0.2621; 0.2685 0.2424 0.4993; 0.2725 0.7428 0.5022; 0.4820 0.2418 0.2490; 0.4845 0.2416 0.7501; 0.5114 0.5061 0.0022; 0.5186 0.5106 0.5027; 0.4813 0.7426 0.2537; 0.7361 0.0169 0.7456; 0.7696 0.2431 0.9985; 0.7705 0.2414 0.4983; 0.7453 0.7362 0.0135", "Zr": "0.9873 0.2396 0.2455; 0.0148 0.5204 0.0006; 0.9884 0.7365 0.7301; 0.2336 0.0144 0.2536; 0.2362 0.0145 0.7478; 0.2599 0.2366 0.9981; 0.2337 0.5133 0.2494; 0.2354 0.5098 0.7519; 0.2733 0.7434 0.9993; 0.5192 0.0147 0.9995; 0.5191 0.0146 0.4989; 0.4875 0.7420 0.7510; 0.7355 0.0172 0.2474; 0.7332 0.5071 0.2541; 0.7379 0.5077 0.7571; 0.7636 0.7430 0.5044", "O": "0.1314 0.1470 0.1273; 0.1243 0.1556 0.3764; 0.1289 0.1520 0.6197; 0.1270 0.1610 0.8654; 0.0633 0.4216 0.1814; 0.1872 0.4159 0.4341; 0.0653 0.4177 0.6821; 0.1861 0.4233 0.9404; 0.1235 0.6674 0.1248; 0.1235 0.6509 0.3775; 0.1348 0.6482 0.6209; 0.1161 0.6604 0.8732; 0.0583 0.9226 0.2418; 0.1971 0.9231 0.4564; 0.0602 0.9205 0.6964; 0.2132 0.9138 0.9261; 0.3824 0.1043 0.1222; 0.3730 0.1056 0.3744; 0.3830 0.1069 0.6233; 0.3756 0.1034 0.8721; 0.3129 0.3383 0.1877; 0.4379 0.3393 0.4347; 0.3158 0.3397 0.6825; 0.4330 0.3381 0.9309; 0.3793 0.6026 0.1274; 0.3722 0.6038 0.3766; 0.3833 0.6031 0.6254; 0.3707 0.6044 0.8757; 0.3149 0.8399 0.1865; 0.4403 0.8393 0.4329; 0.3178 0.8367 0.6848; 0.4554 0.8325 0.9412; 0.6286 0.1542 0.1228; 0.6226 0.1526 0.3727; 0.6316 0.1536 0.6233; 0.6207 0.1497 0.8739; 0.5627 0.4131 0.1838; 0.6860 0.4146 0.4353; 0.5675 0.4163 0.6885; 0.6851 0.4182 0.9393; 0.6226 0.6458 0.1325; 0.6188 0.6505 0.3790; 0.6337 0.6476 0.6309; 0.6171 0.6443 0.8804; 0.5702 0.9112 0.1815; 0.6906 0.9176 0.4340; 0.5666 0.9168 0.6843; 0.7116 0.9184 0.9350; 0.8726 0.1139 0.1279; 0.8742 0.1032 0.3745; 0.8817 0.1021 0.6197; 0.8629 0.1231 0.8628; 0.8179 0.3450 0.1779; 0.9354 0.3406 0.4292; 0.8153 0.3406 0.6756; 0.9276 0.3600 0.9174; 0.8739 0.6073 0.1259; 0.8701 0.6048 0.3773; 0.8803 0.5975 0.6247; 0.8721 0.6484 0.8824; 0.8219 0.8435 0.1768; 0.9417 0.8287 0.4562; 0.8154 0.8394 0.6898"}}, "notes_on_the_results": {"doubts": ["The cell that is listed as tetragonal is so only on average. It has distorted with the cell's own period, and only 44% of the Hf and Zr that could have eight bonds keep them. An undistorted tetragonal phase would lie higher."]}, "run_times": ["one phase's search with PET-MAD, and its r²SCAN+rVV10 relaxations in our DFT code, 5 runs (95 atoms): 437 to 1,236 s each on 4 vCPUs (AMD EPYC).", "one phase's search with PET-MAD, and its r²SCAN+rVV10 relaxations in our DFT code, 5 runs (95 atoms): 582 to 2,456 s each on 8 vCPUs (AMD EPYC).", "tighter r²SCAN+rVV10 relaxations of the phases in our DFT code, 6 runs (95 atoms): 72 to 114 s each on 8 vCPUs (AMD EPYC 9755, Intel Xeon).", "one phase's r²SCAN+rVV10 relaxations in our DFT code as a clamped film, with starts and steps from PET-MAD, 5 runs (95 atoms): 179 to 655 s each on 8 vCPUs (AMD EPYC, AMD EPYC 9755, Intel Xeon).", "r²SCAN+rVV10 single points in our DFT code, with a search for lower electronic states and Bader charges (95 atoms): 2,182 s on 8 vCPUs (AMD EPYC 9755).", "the phases, bands and saddle relaxed again in r²SCAN, in our DFT code, with steps from PET-MAD (95 atoms): 1,607 s on 8 vCPUs (AMD EPYC 9755).", "tighter r²SCAN relaxations of the phases in our DFT code (95 atoms): 373 s on 8 vCPUs (AMD EPYC 9755).", "r²SCAN single points in our DFT code, with a search for lower electronic states (95 atoms): 1,152 s on 8 vCPUs (AMD EPYC 9755).", "the phases, bands and saddle relaxed again in PBEsol, in our DFT code, with steps from PET-MAD (95 atoms): 891 s on 8 vCPUs (AMD EPYC 9755).", "tighter PBEsol relaxations of the phases in our DFT code (95 atoms): 239 s on 8 vCPUs (AMD EPYC 9755).", "PBEsol single points in our DFT code, with a search for lower electronic states (95 atoms): 211 s on 8 vCPUs (AMD EPYC 9755).", "the phases, bands and saddle relaxed again in LDA, in our DFT code, with steps from PET-MAD (95 atoms): 1,145 s on 8 vCPUs (AMD EPYC 9755).", "tighter LDA relaxations of the phases in our DFT code (95 atoms): 180 s on 8 vCPUs (AMD EPYC 9755).", "LDA single points in our DFT code, with a search for lower electronic states (95 atoms): 211 s on 8 vCPUs (AMD EPYC 9755).", "HSE06 single points in our DFT code, with a search for lower electronic states (95 atoms): 72 s on one H100."]}